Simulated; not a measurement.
{"formula": "GaSe", "space_group": "R3m", "property": "Seebeck coefficient against doping and temperature", "of": {"carriers": "electrons"}, "method": {"name": "Boltzmann equation at a constant relaxation time, on HSE06's bands with spin–orbit coupling, as our own script fitted them to its levels and r²SCAN's", "program": "The DFT code and BoltzTraP2 26.3.1", "known_error": "In our only tests with gaps over 1 eV in r²SCAN, on three oxides and TiCoSb, whose gaps reach 2.2 eV, it fell short of all 14 measured coefficients, typically by a third. Our checks add no k-points between the lines that a note describes, so a value can occasionally be off by several times what they show, above all where many bands cross near an edge, as in a supercell."}, "notes": ["Each mass is that of one parabolic band with as many electrons and the same conductivity or Seebeck coefficient.", "The values without an axis are for grains of all orientations side by side.", "While one sign of carrier conducts, the coefficient depends on how the relaxation time changes with energy, and not on its length. The second set of values has scattering in proportion to the density of states, which in doped crystals missed measurements by more, nearly always falling short, and sometimes had the wrong sign.", "The highest power factor is sought among the dopings of 10¹⁷ to 10²¹ per cm³ that give the coefficient the carriers' own sign, and leave the Fermi level within 0.5 eV of the gap.", "Doping only moves the Fermi level in the static crystal's bands, which is crude at 10²¹ per cm³. Phonon drag and polarons are left out, and whether the crystal can be so doped or so heated isn't calculated.", "The remaining notes are on the crystal's structure and ground state.", "The gap in r²SCAN+rVV10 is typically 20 to 30% too narrow, by our tests."], "structure": {"cell": {"a": 3.755, "c": 24.095}, "sites": [["Ga", "3a", 0, 0, 0], ["Ga", "3a", 0, 0, 0.1009], ["Se", "3a", 0, 0, 0.2853], ["Se", "3a", 0, 0, 0.4823]], "relaxed_in": "r²SCAN+rVV10", "starting_structure": "a calculated one from the Materials Project"}, "values": {"net_doping_per_cm3": [1e+18, 1e+19, 1e+20, 1e+21], "seebeck_coefficient_microvolt_per_K": {"300 K": [-459, -295, -160, -46], "600 K": [-624, -428, -244, -85], "900 K": [-686, -488, -294, -119]}, "seebeck_coefficient_with_scattering_by_density_of_states_microvolt_per_K": {"300 K": [-257, -83, -25, -36], "600 K": [-431, -239, -97, -59], "900 K": [-535, -339, -169, -75]}, "seebeck_coefficient_by_axis_microvolt_per_K": {"a": {"300 K": [-460, -297, -163, -50], "600 K": [-630, -434, -250, -91], "900 K": [-693, -495, -301, -125]}, "c": {"300 K": [-456, -291, -153, -30], "600 K": [-608, -411, -225, -63], "900 K": [-662, -464, -270, -95]}}, "conductivity_over_relaxation_time_1e18_per_ohm_m_s": {"300 K": [0.11, 0.99, 8.4, 68], "600 K": [0.082, 0.81, 7.7, 66], "900 K": [0.073, 0.73, 7.1, 63]}, "conductivity_over_relaxation_time_by_axis_1e18_per_ohm_m_s": {"a": {"300 K": [0.12, 1.1, 9.0, 80], "600 K": [0.09, 0.89, 8.6, 78], "900 K": [0.083, 0.83, 8.2, 76]}, "c": {"300 K": [0.094, 0.86, 7.2, 44], "600 K": [0.066, 0.65, 6.1, 41], "900 K": [0.053, 0.53, 5.1, 38]}}, "undoped_seebeck_coefficient_microvolt_per_K": {"900 K": -154}, "undoped_seebeck_coefficient_with_scattering_by_density_of_states_microvolt_per_K": {"900 K": 181}, "undoped_seebeck_coefficient_by_axis_microvolt_per_K": {"a": {"900 K": -810}, "c": {"900 K": 526}}, "undoped_conductivity_over_relaxation_time_1e18_per_ohm_m_s": {"900 K": 0.0001}, "undoped_conductivity_over_relaxation_time_by_axis_1e18_per_ohm_m_s": {"a": {"900 K": 7.9e-05}, "c": {"900 K": 0.00015}}, "undoped_carriers_of_each_sign_per_cm3": {"900 K": 760000000000000.0}, "fermi_level_above_the_conduction_band_bottom_eV": {"300 K": [-0.04, 0.03, 0.1, 0.28], "600 K": [-0.19, -0.07, 0.06, 0.27], "900 K": [-0.37, -0.19, 0.0, 0.25]}, "conductivity_mass_in_electron_masses": {"300 K": [0.26, 0.28, 0.34, 0.41], "600 K": [0.35, 0.35, 0.36, 0.43], "900 K": [0.39, 0.39, 0.39, 0.45]}, "seebeck_mass_in_electron_masses": {"300 K": [0.76, 0.98, 1.4, 1.5], "600 K": [1.4, 1.4, 1.5, 1.5], "900 K": [1.5, 1.5, 1.5, 1.5]}, "highest_power_factor_over_relaxation_time_1e10_W_per_m_K2_s": {"300 K": 23, "600 K": 59, "900 K": 95}, "doping_at_that_power_factor_per_cm3": {"300 K": 2e+20, "600 K": 4e+20, "900 K": 6e+20}, "seebeck_coefficient_at_that_power_factor_microvolt_per_K": {"300 K": -118, "600 K": -146, "900 K": -156}, "gap_of_these_bands_eV": 1.82}, "ground_state": {"method": "r²SCAN+rVV10", "program": "dft", "energy_above_hull_meV_per_atom": 0, "magnetic_order": "none"}, "notes_on_the_results": {"notes": ["The bands are r²SCAN's, corrected by a fit to HSE06's own levels at 58 k-points. Near the edges the fit misses a point that is left out of it by about 1 meV, on average.", "The bands have a gap of 1.82 eV, against a gap of 1.44 eV in r²SCAN with spin–orbit coupling.", "Within 0.3 eV of their bottom, the conduction bands have minima at the zone-boundary point k = (0, 0, 1.5) (one valley), at the zone-boundary point k = (0.5, 0, 0.5) (3 valleys, 0.07 eV higher) and at the zone-boundary point k = (0, 0.5, 1) (3 valleys, 0.09 eV higher). Here k is in the reciprocal axes of the conventional cell. Valleys with a barrier of under 15 meV between them count as one. Where two bands cross, the interpolation can make the crossing look like a valley.", "The sums count the calculated bands' states within 1.2 eV of the band edges, with BoltzTraP2's limit on the Fermi function's argument (fd._FD_XMAX) set to 60. For the second set, our script finds the mean squared velocity at each energy in bins of 0.005 meV, on up to eight randomly shifted k-meshes.", "BoltzTraP2 interpolated the bands from 1,012 k-points that symmetry leaves distinct, and misses further points near the edges by about 1 meV. The crystal's lattice planes lie up to 8.0 Å apart, so each k-point near a band edge was put on a line of 16 across the zone, at right angles to those planes. As a check, the sums were repeated with lines of half as many, and with a Fourier series that is smoother from one line to the next, each time with other random shifts. That changes the given tables of Seebeck coefficients and conductivities by 1% or less, with a coefficient's size taken as at least 86 μV/K and at most 500.", "The undoped values hang on the gap, and the coefficient above all on the assumption that electrons and holes have the same relaxation time. At 900 K the two sets disagree even in its sign, so the bands alone don't settle it. At 900 K they hold only for a perfect crystal, since a real one's defects can outnumber so few carriers. At 300 and 600 K so few carriers cross the gap that they aren't given."]}, "run_times": {"this_property": ["r²SCAN single point, 2 runs (4 atoms): 2 s (100 k-points) and 12 s (400 k-points) on 4 vCPUs.", "r²SCAN single point with band energies, 3 runs (4 atoms, 100 k-points): from 3 s (bands at 12 k-points) to 10 s (bands at 25 k-points) on 4 vCPUs, summing to 19 s.", "r²SCAN+SOC single point with band energies, 4 runs (4 atoms, 100 k-points): from 17 s (bands at 7 k-points) to 34 s (bands at 50 k-points) on 4 vCPUs, summing to 1.8 min.", "r²SCAN+SOC single point with band energies, 5 runs (4 atoms, 100 k-points): from 13 s (bands at 174 k-points) to 51 s (bands at 230 k-points) on 16 vCPUs, summing to 3.1 min.", "Gaussian-process model of a hybrid's correction to the bands, 3 runs: 1 to 3 s each on 4 vCPUs (AMD EPYC), summing to 5 s.", "HSE06+SOC single point with band energies, 2 runs (4 atoms, 64 k-points, light settings): 4.0 min (bands at 20 k-points) and 6.6 min (bands at 28 k-points) on 16 vCPUs (AMD EPYC).", "BoltzTraP2, band interpolation and Boltzmann transport, 3 runs (4 atoms, 6 bands): from 38 s to 76 s (both of those: 1,012 irreducible k-points) on 4 vCPUs (AMD EPYC), summing to 2.8 min.", "BoltzTraP2, band interpolation and search for valleys (4 atoms, 6 bands, 328 irreducible k-points): 27 s on 4 vCPUs (AMD EPYC).", "Together these used 4.0 vCPU-hours."]}}